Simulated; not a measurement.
{"formula": "Ba4TiP4", "space_group": "P4_2/nmc", "property": "spin–orbit splittings at the band edges", "method": {"name": "r²SCAN with spin–orbit coupling", "program": "dft", "known_error": "In our tests on 11 semiconductors with no atom heavier than tellurium, r²SCAN's split-off energies were typically 5% under the measured ones (in Carrier and Wei, arXiv:cond-mat/0403409), while its gaps are usually too narrow, and its spin splittings have had only one test against measurement (Sakano et al., arXiv:1205.3005)."}, "notes": ["The bands, and so the gap, were made self-consistent with spin–orbit coupling, with no atom moved.", "The crystal has an inversion, which with time reversal keeps every level twofold, so no band's spins are split.", "Coordinates of k are in the reciprocal axes of the conventional cell."], "caution": "The crystal's structure or ground state is in some doubt; see the notes after the results.", "values": {"r²SCAN_gap_without_the_coupling_eV": 0.96, "r²SCAN_gap_with_the_coupling_eV": 0.91, "valence_top_at": "Γ", "conduction_bottom_at": "near k = (0, 0, 0.15)", "valence_spin_splitting_meV": 0, "valence_spin_splitting_coefficient_α_eV_Å": 0, "conduction_spin_splitting_meV": 0, "conduction_spin_splitting_coefficient_α_eV_Å": 0}, "structure": {"origin_choice": 2, "cell": {"a": 9.15, "c": 6.826}, "sites": [["Ba", "8g", 0.25, 0.0245, 0.5806], ["Ti", "2a", 0.75, 0.25, 0.75], ["P", "8g", 0.25, 0.5318, 0.0547]], "relaxed_in": "r²SCAN+rVV10", "starting_structure": "a calculated one from the Alexandria database"}, "ground_state": {"method": "r²SCAN+rVV10", "program": "dft", "energy_above_hull_meV_per_atom": 25, "magnetic_order": "none"}, "notes_on_the_results": {"notes": ["Without the coupling, neither edge is a threefold level that lies clear of the other bands, so no split-off energy is given.", "The remaining notes are on the crystal's structure and ground state.", "The crystal lies 25 meV per atom above another structure of this formula, a measured one (COD 1536172) in space group P-43n.", "At its size, the gap in r²SCAN+rVV10 is typically 20 to 40% too narrow, by our tests, and can be under half the real one."]}, "run_times": {"this_property": ["r²SCAN single point, 2 runs (18 atoms): 9 s (16 k-points) and 19 s (72 k-points) on 4 vCPUs (AMD EPYC).", "r²SCAN single point with band energies (18 atoms, 16 k-points, bands at 28 k-points): 10 s on 16 vCPUs (AMD EPYC).", "r²SCAN single point with band energies, 3 runs (18 atoms, 16 k-points): from 14 s (bands at 5 k-points) to 22 s (bands at 17 k-points) on 4 vCPUs (AMD EPYC), summing to 57 s.", "r²SCAN+SOC single point with band energies (18 atoms, 16 k-points, with a search for the band edges over many further k-points): 19 s on 16 vCPUs (AMD EPYC).", "Together these used 13 vCPU-minutes."]}}